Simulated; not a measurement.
{"formula": "Ca3Ag2Ge3", "space_group": "Cmcm", "property": "plasma frequency and Fermi velocity", "method": {"name": "r²SCAN", "program": "The DFT code and BoltzTraP2 26.3.1", "known_error": "In our tests on 28 metals, its plasma frequencies missed the measured ones by 13% in the median and were mostly too high, most of all in the magnets Fe and FeSn, at 1.7 and 2.6 times the measured."}, "notes": ["BoltzTraP2 interpolated the bands from 303 irreducible k-points. The sums over the Fermi surface are at 300 K, without spin–orbit coupling. The plasma frequency is Drude's, unscreened. All electrons are taken to have one mean free path λ, which isn't calculated. Correlations that make electrons heavier are left out."], "structure": {"cell": {"a": 4.474, "b": 10.819, "c": 14.839}, "sites": [["Ca", "4c", 0, 0.1295, 0.25], ["Ca", "8f", 0, 0.4052, 0.1113], ["Ag", "8f", 0, 0.2981, 0.5971], ["Ge", "4c", 0, 0.8358, 0.25], ["Ge", "8f", 0, 0.1022, 0.0378]], "relaxed_in": "r²SCAN", "starting_structure": "a calculated one from the Alexandria database"}, "values": {"plasma_frequency_eV": 3.11, "rms_fermi_velocity_1e5_m_per_s": 4.65, "resistivity_times_mean_free_path_1e-16_ohm_m2": 25.6, "lowest_plasma_frequency_eV": 2.09, "highest_plasma_frequency_eV": 4.0, "resistivity_times_mean_free_path_along_best_axis_1e-16_ohm_m2": 16.2, "resistivity_times_mean_free_path_along_worst_axis_1e-16_ohm_m2": 51.9}, "ground_state": {"method": "r²SCAN", "program": "dft", "energy_above_hull_meV_per_atom": 34, "magnetic_order": "none"}, "notes_on_the_results": {"notes": ["The plasma frequency is 4.00 eV along a, 2.92 along b and 2.09 along c, with a root mean square of 3.11. On their own k-mesh, these sums have 0.38 states per eV and atom at the Fermi level.", "The resistivity times λ is 16.2 × 10⁻¹⁶ Ω m² along a, 27.8 along b and 51.9 along c, with a harmonic mean of 25.6."]}, "run_times": {"this_property": ["r²SCAN single point with band energies, 5 runs (16 atoms, 180 k-points): from 35 s (bands at 134 k-points) to 1.9 min (bands at 303 k-points) on 16 vCPUs (Intel Xeon), summing to 5.8 min.", "BoltzTraP2, band interpolation and Boltzmann transport, 3 runs (16 atoms, 8 bands): from 3 s (60 irreducible k-points) to 4 s (303 irreducible k-points) on 4 vCPUs (AMD EPYC), summing to 11 s.", "Together these used 94 vCPU-minutes."]}}